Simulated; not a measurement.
{"material": "GaN with Sc on 16.7% of the cation sites, as a (0001) film at 0% biaxial strain", "series": ["GaN with n Sc on cation sites, in a cell of 48 formula units, as a film at 0% strain: the number n changes", "GaN with 8 X on cation sites, in a cell of 48 formula units, as a film at 0% strain: the element X changes", "GaN with 8 Sc on cation sites, in a cell of 48 formula units, as a film: the strain changes"], "method": "Plane-wave PAW DFT in our DFT code, with static nuclei, in a neutral periodic cell of 48 formula units, Ga40Sc8N48. Structures were searched with the learned potential PET-MAD, which also proposed the steps, and relaxed on r²SCAN+rVV10's forces at the k-point (¼, ¼, ¼). Values in r²SCAN, PBEsol and LDA are each relaxed again in that functional, on its own lattice, and HSE06's are single points on the r²SCAN+rVV10 structures. Energies, gaps and charges are taken on four k-points that include Γ, after a search for lower electronic states, which also tries spin in the main method, and in the others if the gap is narrow. A gap is between the last filled and the first empty level there, a defect's included. The smooth cutoff is centred at 570 eV, or 510 eV in HSE06. The film is a bulk cell with no surfaces, whose plane is held at this strain from the same composition's stress-free wurtzite phase (positive is tensile). Its height is free. The cations are in one fixed quasi-random arrangement. Coordinations are Hoppe's effective ones, with their weighted bond lengths. The dopants' and vacancies' sites aren't searched again in the reversed state, so it can differ in energy. Uniform reversal is a climbing elastic band on which the columns of atoms along c are held in step. The atoms are otherwise free. A barrier is its top over the starting state. That top wasn't tested for a second unstable direction, so a lower way may lie beside it. The polarisation is half the charge that a reversal moves along c, by Berry phases. Those phases, and the images' and the reversed state's energies, are at (¼, ¼, ¼). The steepest slope is the field along c at which the band's own path would run downhill throughout. Nothing is relaxed in a field, so it only estimates the intrinsic coercive field. Real films switch by nuclei and moving walls, at lower fields. The free path holds no atoms, and its barrier depends on the cell's size. It was searched with PET-MAD, on which its way between the saddles rests. The other methods have only the saddle that is highest in the main one.", "known_errors": ["The checks against measurements give mean differences, for r²SCAN+rVV10 unless another method is named. Our marks were set beforehand. A value's is in brackets, and changes between compositions or stresses have to be within 50% of their size, with 80% going the right way.", "The polarisation, against the remanent one of AlScN, AlBN, AlYN, AlGdN, GaScN and ZnMgO films: 7% off on 15 values (mark 10%); the changes are 37% off; 6 of 6 go the right way. This met our marks.", "The steepest slope of a uniform reversal's energy against its polarisation, in stress-free cells, against alloy films' coercive fields: 4.0 times as large on 9 values (mark 50%). This missed our marks. In clamped AlScN it's 6 times. Films switch by nuclei and moving walls.", "That slope's relative changes, against those of coercive fields: the changes are 39% off; 12 of 14 go the right way. This met our marks.", "Barriers have no measured values. Other dopants weren't checked, nor the effects of vacancies.", "VASP's r²SCAN+rVV10 differs by 1% on 6 barriers (of 228 meV per formula unit on average).", "In undoped crystals, on 24 barriers (of 409 meV per formula unit on average), the differences from the RPA are 3% for r²SCAN+rVV10, 4% for r²SCAN, 8% for PBEsol, 4% for LDA and 2% for HSE06.", "The free path is searched twice, the second time harder, and the lower sound one is kept. ", "Our DFT code warns that the Berry phases' mesh is coarse, but 2×2×4 k-points changed 7 polarisations by 0.2% at most.", "Another quasi-random arrangement of the dopants changed 12 uniform barriers by 4% on average, and 19 meV per formula unit at most."], "starting_state": {"r²SCAN+rVV10": {"a_A": 3.235, "c_A": 5.196, "c_over_a": 1.606, "mean_u": 0.3805, "least_and_most_buckling_of_a_column_A": [0.48, 0.66], "volume_per_cation_site_A3": 23.54, "by_element": {"Ga": {"coordination": 4.0, "bond_A": 1.952, "bader_charge_e": 1.65}, "Sc": {"coordination": 4.0, "bond_A": 2.069, "bader_charge_e": 1.9}, "N": {"coordination": 3.9, "bond_A": 1.966, "bader_charge_e": -1.69}}, "mean_stress_in_the_plane_GPa": 0.0}, "gap_eV": {"r²SCAN+rVV10": 2.71, "HSE06": 3.56}}, "uniform_reversal": {"by the layered hexagonal structure": {"motion": "Each buckled layer flattens, and buckles the other way.", "barrier_meV_per_formula_unit": {"r²SCAN+rVV10": 449.0, "r²SCAN": 445.9, "PBEsol": 424.9, "LDA": 443.6, "HSE06": 453.4}, "polarisation_uC_per_cm2": {"r²SCAN+rVV10": 126.2, "r²SCAN": 125.7, "PBEsol": 126.1, "LDA": 128.5}, "steepest_slope_as_a_field_there_and_back_MV_per_cm": {"r²SCAN+rVV10": [35.4, 35.6], "r²SCAN": [35.3, 35.7], "PBEsol": [33.3, 33.6], "LDA": [34.9, 35.2]}, "reversed_state's_energy_meV_per_formula_unit": {"r²SCAN+rVV10": 0.3, "r²SCAN": 0.3, "PBEsol": 0.2, "LDA": 0.3}, "r²SCAN+rVV10": {"anions'_mean_travel_against_the_cations_A": 1.242, "effective_charge_of_an_anion_over_that_travel_e": -2.99, "images": {"charge_switched_uC_per_cm2": [0.0, 4.6, 14.2, 31.6, 56.2, 88.4, 126.5, 164.2, 196.1, 220.4, 238.0, 247.8, 252.3], "energy_meV_per_formula_unit": [0.0, 9.5, 39.5, 111.0, 237.0, 381.5, 449.3, 382.1, 239.0, 113.3, 40.0, 9.6, 0.3], "largest_force_left_eV_per_A": 0.04}}, "top": {"r²SCAN+rVV10": {"a_A": 3.235, "c_A": 4.949, "c_over_a": 1.53, "mean_u": 0.5002, "least_and_most_buckling_of_a_column_A": [0.0, 0.0], "volume_per_cation_site_A3": 22.43, "by_element": {"Ga": {"coordination": 3.1, "bond_A": 1.851, "bader_charge_e": 1.69}, "Sc": {"coordination": 4.0, "bond_A": 2.037, "bader_charge_e": 1.89}, "N": {"coordination": 3.1, "bond_A": 1.872, "bader_charge_e": -1.72}}, "mean_stress_in_the_plane_GPa": -19.9}, "gap_eV": {"r²SCAN+rVV10": 2.43, "HSE06": 3.23}}}}, "lowest_free_path_found": {"search": "PET-MAD relaxed 10 paths, towards 1 reversed state. The one that was kept, by its r²SCAN+rVV10 top, began as the route by the layered hexagonal structure, taken by single columns. It has 21 high summits in PET-MAD, of which r²SCAN+rVV10 refined 1.", "barrier_meV_per_formula_unit": {"r²SCAN+rVV10": 104.6, "r²SCAN": 98.9, "PBEsol": 97.5, "LDA": 104.1, "HSE06": 96.7}, "r²SCAN+rVV10": {"barrier_eV_per_cell": 5.02, "barrier_over_the_lowest_uniform_one": 0.23, "columns_at_the_top": {"under a fifth of the way": 14, "on their way": 1, "over four fifths of the way": 9}}, "top": {"r²SCAN+rVV10": {"a_A": 3.235, "c_A": 5.282, "c_over_a": 1.633, "mean_u": 0.4755, "least_and_most_buckling_of_a_column_A": [-0.71, 0.69], "volume_per_cation_site_A3": 23.94, "by_element": {"Ga": {"coordination": 3.9, "bond_A": 1.942, "bader_charge_e": 1.66}, "Sc": {"coordination": 4.0, "bond_A": 2.064, "bader_charge_e": 1.9}, "N": {"coordination": 3.9, "bond_A": 1.958, "bader_charge_e": -1.7}}, "mean_stress_in_the_plane_GPa": -1.9}, "gap_eV": {"r²SCAN+rVV10": 2.44, "HSE06": 3.28}}}, "changes": {"from": "GaN with Sc on 16.7% of the cation sites, stress-free", "the barrier to uniform reversal by the layered hexagonal structure, in meV per formula unit": {"r²SCAN+rVV10": 113.1, "r²SCAN": 100.6, "PBEsol": 109.6, "LDA": 120.1, "HSE06": 111.4, "methods_agree_on_the_sign": "yes"}, "the barrier on the lowest free path found, in meV per formula unit": {"r²SCAN+rVV10": 1.4, "r²SCAN": 1.1, "PBEsol": 1.3, "LDA": 1.5, "HSE06": 2.1, "methods_agree_on_the_sign": "too close to tell"}, "the polarisation that reverses by the layered hexagonal structure, in μC/cm²": {"r²SCAN+rVV10": 0.0, "r²SCAN": 0.0, "PBEsol": 0.0, "LDA": 0.0, "methods_agree_on_the_sign": "too close to tell"}}, "r²SCAN+rVV10_structure_at_the_top_by_the_layered_hexagonal_structure": {"cell_A": [[9.705, 0.0, 0.0], [0.0, 11.206, 0.0], [0.0, 0.0, 9.898]], "fractional_positions": {"Ga": "0.0038 0.0012 0.9679; 0.1661 0.2490 0.9658; 0.0002 0.1642 0.2173; 0.1661 0.4117 0.2318; 0.9925 0.9998 0.4715; 0.1588 0.2471 0.4743; 0.9950 0.1689 0.7225; 0.1608 0.4124 0.7082; 0.0054 0.4997 0.9764; 0.1659 0.7537 0.9654; 0.0067 0.6721 0.2169; 0.1651 0.9218 0.2268; 0.9941 0.5015 0.4643; 0.1617 0.7505 0.4737; 0.9976 0.6653 0.7231; 0.1609 0.9205 0.7126; 0.3292 0.0010 0.9691; 0.4959 0.2511 0.9587; 0.3302 0.1694 0.2263; 0.4966 0.4046 0.2247; 0.5060 0.2467 0.4835; 0.3293 0.1625 0.7152; 0.3305 0.4957 0.9669; 0.4986 0.7490 0.9726; 0.4979 0.9252 0.2196; 0.5046 0.7516 0.4676; 0.5035 0.9196 0.7195; 0.8354 0.2551 0.9760; 0.6649 0.1636 0.2098; 0.6730 0.9995 0.4705; 0.8313 0.2489 0.4631; 0.6719 0.1648 0.7301; 0.8372 0.4195 0.7221; 0.6656 0.5005 0.9762; 0.8383 0.7459 0.9764; 0.8371 0.9192 0.2096; 0.6703 0.5000 0.4658; 0.8352 0.7509 0.4627; 0.6749 0.6716 0.7212; 0.8364 0.9154 0.7295", "Sc": "0.3336 0.0007 0.4711; 0.5063 0.4143 0.7197; 0.3306 0.6643 0.2177; 0.3323 0.4945 0.4727; 0.3328 0.6702 0.7212; 0.6666 0.9995 0.9686; 0.8351 0.4157 0.2179; 0.6662 0.6697 0.2193", "N": "0.0008 0.0021 0.2164; 0.1630 0.2477 0.2159; 0.9955 0.1641 0.4742; 0.1500 0.4102 0.4706; 0.9969 0.0041 0.7233; 0.1642 0.2469 0.7244; 0.9977 0.1678 0.9658; 0.1680 0.4141 0.9699; 0.0132 0.5083 0.2173; 0.1636 0.7603 0.2125; 0.9990 0.6651 0.4739; 0.1533 0.9141 0.4715; 0.0008 0.4997 0.7235; 0.1560 0.7569 0.7268; 0.0034 0.6647 0.9664; 0.1676 0.9190 0.9682; 0.3311 0.0044 0.2366; 0.4991 0.2426 0.2174; 0.3320 0.1799 0.4724; 0.5150 0.4108 0.4904; 0.3319 0.9965 0.7038; 0.4998 0.2353 0.7247; 0.3319 0.1653 0.9692; 0.4977 0.4183 0.9537; 0.3347 0.4852 0.2413; 0.4954 0.7637 0.2173; 0.3332 0.6763 0.4705; 0.5134 0.9149 0.4747; 0.3240 0.4946 0.6987; 0.5130 0.7547 0.7230; 0.3316 0.6620 0.9689; 0.4871 0.9130 0.9647; 0.6677 0.9987 0.2028; 0.8326 0.2389 0.2228; 0.6685 0.1627 0.4711; 0.8324 0.4155 0.4545; 0.6716 0.9997 0.7364; 0.8315 0.2552 0.7165; 0.6674 0.1788 0.9690; 0.8362 0.4205 0.9858; 0.6516 0.4928 0.2111; 0.8450 0.7556 0.2245; 0.6686 0.6649 0.4563; 0.8322 0.9153 0.4676; 0.6809 0.5093 0.7308; 0.8371 0.7524 0.7147; 0.6678 0.6685 0.9844; 0.8451 0.9100 0.9717"}}, "run_times": ["one route's r²SCAN+rVV10 relaxations and elastic bands in our DFT code, with starts and steps from PET-MAD (96 atoms): 526 s on 8 vCPUs (AMD EPYC).", "a search for paths with PET-MAD, and its r²SCAN+rVV10 saddles in our DFT code, 2 runs (96 atoms): 3,381 to 3,595 s each on 16 vCPUs (AMD EPYC, Intel Xeon).", "r²SCAN+rVV10 single points in our DFT code, with a search for lower electronic states and Bader charges (96 atoms): 1,227 s on 8 vCPUs (Intel Xeon).", "the phases, bands and saddle relaxed again in r²SCAN, in our DFT code, with steps from PET-MAD (96 atoms): 1,126 s on 8 vCPUs (Intel Xeon).", "r²SCAN single points in our DFT code, with a search for lower electronic states (96 atoms): 423 s on 8 vCPUs (Intel Xeon).", "the phases, bands and saddle relaxed again in PBEsol, in our DFT code, with steps from PET-MAD (96 atoms): 692 s on 8 vCPUs (Intel Xeon).", "PBEsol single points in our DFT code, with a search for lower electronic states (96 atoms): 136 s on 8 vCPUs (Intel Xeon).", "the phases, bands and saddle relaxed again in LDA, in our DFT code, with steps from PET-MAD (96 atoms): 791 s on 8 vCPUs (Intel Xeon).", "LDA single points in our DFT code, with a search for lower electronic states (96 atoms): 198 s on 8 vCPUs (Intel Xeon).", "HSE06 single points in our DFT code, with a search for lower electronic states (96 atoms): 35 s on one H100.", "r²SCAN+rVV10 single points in our DFT code, with a search for lower electronic states and Berry phases (96 atoms): 755 s on 16 vCPUs (Intel Xeon).", "r²SCAN single points in our DFT code, with a search for lower electronic states and Berry phases (96 atoms): 1,098 s on 8 vCPUs (Intel Xeon).", "PBEsol single points in our DFT code, with a search for lower electronic states and Berry phases (96 atoms): 340 s on 8 vCPUs (Intel Xeon).", "LDA single points in our DFT code, with a search for lower electronic states and Berry phases (96 atoms): 234 s on 8 vCPUs (Intel Xeon)."]}